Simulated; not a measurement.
{"formula": "TaSi2", "space_group": "P6_222", "property": "shifts of the vibrations at Γ with pressure", "method": {"name": "harmonic modes at Γ, from force constants by perturbation theory in r²SCAN, in cells with 2% less and more volume, with the shape and atoms relaxed", "program": "The DFT code, with our own scripts for the modes and their slopes", "known_error": "In our only test on a metal, Sb, the slope was nearly twice the measured one, while in 14 insulators without moments, half of 62 measured slopes, all under 10 cm⁻¹ per GPa, were met within 0.4."}, "notes": ["A Grüneisen parameter is −d ln ν/d ln V, and a slope is that times the frequency over the bulk modulus, both at zero pressure and 0 K.", "In our tests, two codes' Grüneisen parameters differed by up to 0.15 for lines above 170 cm⁻¹, and mostly by up to 0.4 for those from 90 to 150, and none under 90 was compared. For a line near 90 cm⁻¹ that pressure softens fast, they were −5.9 and −4.4.", "The k-points can move a metal's low modes far: in our tests a denser mesh raised one by half in one metal, and made a large imaginary one real in another.", "The values leave out spin–orbit coupling."], "caution": "Some of these results are doubtful; see the notes after them.", "values": {"highest_mode_slope_cm-1_per_GPa": 3.0, "highest_mode_gruneisen_parameter": 1.4, "least_gruneisen_parameter_of_modes_from_50_cm-1": 1.0, "modes": [{"frequency_cm-1": 114, "symmetry": "B2", "allowed_in": "neither Raman nor infrared", "gruneisen_parameter": 1.0, "slope_cm-1_per_GPa": 0.6, "kinetic_energy_and_motion": "Ta 86%"}, {"frequency_cm-1": 153, "symmetry": "E1", "allowed_in": "Raman and infrared", "gruneisen_parameter": 1.4, "slope_cm-1_per_GPa": 1.1, "kinetic_energy_and_motion": "Ta 93%"}, {"frequency_cm-1": 156, "symmetry": "E2", "allowed_in": "Raman", "gruneisen_parameter": 1.6, "slope_cm-1_per_GPa": 1.3, "kinetic_energy_and_motion": "Ta 92%"}, {"frequency_cm-1": 234, "symmetry": "E1", "allowed_in": "Raman and infrared", "gruneisen_parameter": 1.71, "slope_cm-1_per_GPa": 2.0, "kinetic_energy_and_motion": "Si 84%, Ta 16%"}, {"frequency_cm-1": 269, "symmetry": "E1", "allowed_in": "Raman and infrared", "gruneisen_parameter": 1.57, "slope_cm-1_per_GPa": 2.2, "kinetic_energy_and_motion": "Si 94%"}, {"frequency_cm-1": 298, "symmetry": "E2", "allowed_in": "Raman", "gruneisen_parameter": 2.08, "slope_cm-1_per_GPa": 3.2, "kinetic_energy_and_motion": "Si 94%"}, {"frequency_cm-1": 344, "symmetry": "E2", "allowed_in": "Raman", "gruneisen_parameter": 1.67, "slope_cm-1_per_GPa": 3.0, "kinetic_energy_and_motion": "Si 99%; stretches Si–Si"}, {"frequency_cm-1": 367, "symmetry": "E1", "allowed_in": "Raman and infrared", "gruneisen_parameter": 1.55, "slope_cm-1_per_GPa": 2.9, "kinetic_energy_and_motion": "Si 92%; stretches Ta–Si"}, {"frequency_cm-1": 370, "symmetry": "A1", "allowed_in": "Raman", "gruneisen_parameter": 1.62, "slope_cm-1_per_GPa": 3.1, "kinetic_energy_and_motion": "Si 100%; stretches Si–Si and Ta–Si"}, {"frequency_cm-1": 411, "symmetry": "E2", "allowed_in": "Raman", "gruneisen_parameter": 1.4, "slope_cm-1_per_GPa": 3.0, "kinetic_energy_and_motion": "Si 99%; stretches Ta–Si"}], "other_modes_as_cm-1_and_gruneisen_parameter": [[173, 1.49], [233, 1.68], [254, 1.62], [305, 1.83], [376, 1.69], [378, 1.59]], "bulk_modulus_GPa": 195, "percent_change_of_axes_for_1_percent_of_volume": {"a": 0.37, "c": 0.26}}, "measured": ["Measured: bulk modulus 192.5 GPa (295 K, resonant ultrasound spectroscopy)."], "structure": {"cell": {"a": 4.78, "c": 6.555}, "sites": [["Ta", "3c", 0.5, 0, 0], ["Si", "6i", 0.1583, 0.3166, 0]], "relaxed_in": "r²SCAN", "starting_structure": "a calculated one from the Materials Project"}, "ground_state": {"method": "r²SCAN", "program": "dft", "energy_above_hull_meV_per_atom": 0, "magnetic_order": "none"}, "notes_on_the_results": {"notes": ["If it's really a metal, free electrons largely hide the infrared lines.", "A separate calculation of its harmonic spectrum, by frozen waves, found no imaginary mode at its own wavevectors."]}, "run_times": {"this_property": ["r²SCAN relaxation in a fixed cell, 5 runs (9 atoms, 968 k-points): from 8 s (2 steps) to 13 s (1 step) on 16 vCPUs, summing to 55 s.", "r²SCAN DFPT Γ-point phonons with their ground state, 3 runs (9 atoms, 968 k-points): 3.9 to 7.2 min each on 16 vCPUs, summing to 16 min.", "Together these used 4.5 vCPU-hours."]}}